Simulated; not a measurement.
{"formula": "Ni3Co2Se8", "space_group": "C2/m", "property": "Bader charges", "method": {"name": "r²SCAN, with Bader's analysis of the density", "program": "our DFT code", "known_error": "In our tests on over 100 crystals, our DFT code's and VASP's mean charges of an element differed by 0.01 e in the median, and by about 0.3 e at most, in perchlorates, where our DFT code's match a calculation with all the electrons."}, "notes": ["Sites are numbered by element in the order of the structure's list, and are given only where an element's atoms differ by 0.05 e or more.", "A Bader charge is not an oxidation state: in a salt it's usually smaller, and in an alloy it also counts how the atoms share the space.", "Our own script averages the atoms' charges, and gives any maximum of the density on a bond between two like atoms of a non-metal or metalloid to those atoms.", "Electrons between the atoms, as in an electride, count as an atom's unless the density has a maximum there.", "The remaining notes are on the crystal's structure and ground state.", "Without a U, r²SCAN can turn an insulating sulfide or selenide with moments into a metal, as r²SCAN did GaV₄S₈ in our tests, though most such metals had no gap in HSE06 either.", "r²SCAN can give a metal moments that are too large, or that the real one lacks, and can choose the wrong order."], "caution": "The crystal's structure or ground state is in some doubt; see the notes after the results.", "structure": {"cell": {"a": 10.601, "b": 7.071, "c": 8.072, "beta": 130.34}, "sites": [["Ni", "2a", 0, 0, 0], ["Ni", "4h", 0, 0.2584, 0.5], ["Co", "4i", 0.2626, 0, 0.0098], ["Se", "4i", 0.0236, 0, 0.3255], ["Se", "4i", 0.4673, 0, 0.6685], ["Se", "8j", 0.2132, 0.2486, 0.165]], "relaxed_in": "r²SCAN", "starting_structure": "a calculated one from the Alexandria database"}, "values": {"mean_charges_e": {"Ni": 0.5, "Co": 0.55, "Se": -0.33}, "charges_of_unlike_sites_e": {"Se1": -0.38, "Se2": -0.25, "Se3": -0.34}, "mean_basin_volumes_Å3": {"Ni": 10.6, "Co": 10.1, "Se": 22.3}}, "ground_state": {"method": "r²SCAN", "program": "our DFT code", "energy_above_hull_meV_per_atom": 26, "magnetic_order": "antiferromagnetic", "kind_of_order_is_decided_in_this_method": false}, "notes_on_the_results": {"notes": ["The remaining notes are on the crystal's structure and ground state.", "The magnetic order is undecided, since the lowest states are too close to rank with confidence."]}, "run_times": {"this_property": ["Our DFT code, r²SCAN single point with Bader charges (26 atoms, 192 k-points, spin-polarised): 4.3 min on 16 vCPUs (AMD EPYC)."]}}